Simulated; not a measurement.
{"formula": "BiTeCl", "space_group": "P6_3mc", "property": "large polarons", "method": {"name": "r²SCAN+rVV10, by Fröhlich's model and Feynman's solution of it, from the band masses, the Born charges and the vibrations at Γ, with the response to a field in r²SCAN", "program": "dft", "known_error": "In our tests on six simple semiconductors and halides, the electrons' coupling lay within 20% of the value that follows from measurements in five (listed by Devreese, arXiv:cond-mat/0004497) and was half of it in CuCl (whose measured phonon we took from memory), and holes, edges of d or f bands and compounds of Pb, Bi or Po weren't tested."}, "notes": ["Spin–orbit coupling is left out. Where an edge is made of the levels of Bi or Te, other than s levels, it can change that carrier's mass severalfold, and the other values change with the mass.", "Masses are in electron masses, at the polar phonons' energy from each band edge, and α is the Fröhlich coupling. The model leaves out short-range forces, which can trap a carrier whatever its α.", "Here k is in the reciprocal vectors of the cell that is given.", "The remaining notes are on the crystal's structure and ground state.", "Without spin–orbit coupling, the gap in r²SCAN+rVV10 of a compound of Pb, Bi or Po can be far wider than the real one, as it is in PbTe and Bi₂Te₃.", "With spin–orbit coupling a gap in r²SCAN+rVV10 is usually too narrow, so it needn't be nearer the real one than the gap without."], "caution": "Some of these results are doubtful; see the notes after them.", "values": {"electron_frohlich_coupling": 0.967, "electron_polaron_binding_meV": 20, "electron_polaron_mass_m_e": 0.26, "hole_frohlich_coupling": 1.92, "hole_polaron_binding_meV": 40, "hole_polaron_mass_m_e": 1.3, "mean_longitudinal_polar_phonon_meV": 20}, "structure": {"cell": {"a": 4.257, "c": 12.628}, "sites": [["Bi", "2b", "1/3", "2/3", 0], ["Te", "2b", "1/3", "2/3", 0.3619], ["Cl", "2a", 0, 0, 0.1324]], "relaxed_in": "r²SCAN+rVV10", "starting_structure": "a calculated one from the Materials Project"}, "ground_state": {"method": "r²SCAN+rVV10", "program": "dft", "energy_above_hull_meV_per_atom": 0, "magnetic_order": "none"}, "notes_on_the_results": {"notes": ["ε∞ is 8.31 and ε₀ is 24.1, and 1/ε∞ − 1/ε₀, as a mean over directions, is 0.0758. The longitudinal polar modes that screen most lie between 16 and 23 meV.", "Electrons, at Γ: the conductivity mass is 0.21, and α uses ⟨√m⟩² = 0.24. Summed over the polar modes, α is 0.97, and with a mean phonon of 20 meV the length √(ħ/2mω) is 28.4 Å. The polaron is bound by 19.5 meV, and its mass is 0.26. With the band's anisotropy, the coupling is taken to add to the polaron's mass as α = 1.11 would in a round band. By direction and band, the masses run from about 0.15 to 0.75 or more, so one mass stands for them only roughly.", "Holes, at a point near k = (0.03, 0.02, 0): the conductivity mass is 0.84, and α uses ⟨√m⟩² = 0.95. Summed over the polar modes, α is 1.92, and with a mean phonon of 20 meV the length √(ħ/2mω) is 14.1 Å. The polaron is bound by 39.6 meV, and its mass is 1.3. With the band's anisotropy, the coupling is taken to add to the polaron's mass as α = 2.32 would in a round band. By direction and band, the masses run from about 0.54 to 2.6 or more, so one mass stands for them only roughly. At Γ the valence bands are within 0.03 eV of this edge, which a parabola with that conductivity mass wouldn't be, so the holes' values are rough.", "The lowest vibration at Γ, at 19 cm⁻¹, is too near zero to tell whether the crystal would distort.", "Spin–orbit coupling more than halves the gap in r²SCAN+rVV10, so these values, which leave it out, may be far off."]}, "run_times": {"this_property": ["r²SCAN+rVV10 finite-difference Γ-point phonons with their ground state (6 atoms, 147 k-points): 20 s on 16 vCPUs (AMD EPYC).", "r²SCAN DFPT permittivity and Born charges with their ground state (6 atoms, 147 k-points, further k-points of its own for the field's response): 1.9 min on 4 vCPUs (AMD EPYC).", "r²SCAN+rVV10 single point with band energies, 2 runs (6 atoms, 54 k-points): 6 s (bands at 1 k-point) and 14 s (bands at 42 k-points) on 4 vCPUs (AMD EPYC).", "r²SCAN+rVV10 single point with band energies (6 atoms, 54 k-points, bands at 197 k-points): 9 s on 16 vCPUs (AMD EPYC).", "Together these used 16 vCPU-minutes."]}}